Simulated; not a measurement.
{"formula": "Hg3ZnS4", "space_group": "P-43m", "property": "piezoelectric response", "method": {"name": "r²SCAN+rVV10, from the Berry phases and stresses of strained cells, the Born charges and the vibrations at Γ, at 0 K, with the response to a field in r²SCAN", "program": "dft", "known_error": "In our tests of r²SCAN on three crystals like wurtzite, d₃₃ was 2 to 20% from the measured one, and a soft crystal's coefficients, or those whose electrons' and atoms' parts largely cancel, can be much further off."}, "notes": ["The coefficients are the independent ones of one domain, in Voigt's notation, with x along a and y in the plane of a and b. e is for a held strain, and d for a free crystal.", "The values leave out spin–orbit coupling."], "caution": "Some of these results are doubtful; see the notes after them.", "values": {"largest_longitudinal_e_C_per_m2": 0.83, "largest_longitudinal_d_pC_per_N": 17.0, "largest_shear_d_pC_per_N": 29.5, "size_of_hydrostatic_d_pC_per_N": 0.0, "largest_longitudinal_g_mV_m_per_N": 89.1, "largest_thickness_coupling_k2_percent": 3.9, "largest_shear_thickness_coupling_k2_percent": 11.0, "largest_clamped_film_e31f_C_per_m2": 0.83, "largest_harvesting_figure_GPa": 3.9, "e_C_per_m2": {"e14": 0.72}, "d_pC_per_N": {"d14": 29.5}, "elastic_constants_GPa": {"C11": 79.4, "C12": 60.4, "C44": 24.2}}, "structure": {"cell": {"a": 5.757}, "sites": [["Hg", "3c", 0, 0.5, 0.5], ["Zn", "1a", 0, 0, 0], ["S", "4e", 0.2343, 0.2343, 0.2343]], "relaxed_in": "r²SCAN+rVV10", "starting_structure": "a calculated one from the Alexandria database"}, "ground_state": {"method": "r²SCAN+rVV10", "program": "dft", "energy_above_hull_meV_per_atom": 42, "magnetic_order": "none"}, "notes_on_the_results": {"notes": ["The longitudinal e is largest in size along [111], at +0.83 C/m². Of that, −1.02 comes from the electrons with the atoms held, and +1.85 from the atoms' shifts, to which the vibration at 200 cm⁻¹ (76% S and 18% Zn, by kinetic energy) gives +1.12.", "A plate's most nearly longitudinal thickness vibration has a coupling k² of up to 3.9%, with the plate's normal along [111]. Along it, the static permittivity with the cell held is 19.2, and the stiffness against stretching is 99 GPa. A shear thickness vibration's k² is up to 11.0%, with the normal along [110]. Its motion is along (x, y, z) = (0.00, 0.00, 1.00), with an e of 0.72 C/m² in size and a stiffness at zero field of 24.2 GPa. The static permittivity along that normal is 19.2.", "In a film that its substrate holds in the plane, the transverse coefficient e₃₁,f, which is the charge on its faces for a stretch in the plane, is up to 0.83 C/m² in size, with the film's normal along [111]. With that normal, e₃₁,f is −0.83 C/m² for any stretch in the plane. Of the −0.83, +1.03 comes from the electrons with the atoms held, and −1.86 from the atoms' shifts, to which the vibration at 200 cm⁻¹ (76% S and 18% Zn, by kinetic energy) gives −1.13. The harvesting figure e₃₁,f²/ε is up to 3.9 GPa, with the normal along [111], where the film's relative permittivity is 20.0.", "In size, the largest longitudinal d is 17.0 pC/N, along [111]. The largest voltage coefficient g of a plate with electrodes on its faces, which is d over the free crystal's permittivity, both along its normal, is 89.1 mV m/N, along [111]. The largest shear coefficient of any cut is 29.5 pC/N in size, with the field along [001], and the shear in the plane normal to the field. The crystal isn't polar, so an equal pressure on all sides gives no polarisation.", "The lowest vibration at Γ, at 17 cm⁻¹, is too near zero to tell whether the crystal would distort.", "The remaining notes are on the crystal's structure and ground state.", "In r²SCAN+rVV10, a gap as narrow as this crystal's is often half the real one, or less."]}, "run_times": {"this_property": ["r²SCAN+rVV10 finite-difference Γ-point phonons with their ground state (8 atoms, 256 k-points): 3.6 min on 4 vCPUs (Intel Xeon Platinum 8259CL).", "r²SCAN DFPT permittivity and Born charges with their ground state (8 atoms, 256 k-points, further k-points of its own for the field's response): 1.7 min on 4 vCPUs (AMD EPYC 7R13).", "r²SCAN+rVV10 single point with Berry-phase polarisation (8 atoms, 8×8×8 k-mesh): 38 s on 4 vCPUs (AMD EPYC).", "r²SCAN+rVV10 single point with Berry-phase polarisation, 2 runs (8 atoms, 8×8×8 k-mesh): 33 s each on 16 vCPUs (AMD EPYC).", "Together these used 41 vCPU-minutes."]}}